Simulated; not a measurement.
{"formula": "LaRu2Ge2", "space_group": "I4/mmm", "property": "pair of antisites", "of": {"defect": "Ge and Ru on each other's sites", "charge": 0}, "method": {"name": "r²SCAN supercell, relaxed in a fixed cell", "program": "dft", "known_error": "It wasn't checked against measurement; in our tests larger cells changed it by up to 0.52 eV, and may change it by more where the two atoms aren't neighbours or leave their sites."}, "notes": ["Two nearby atoms of unlike elements, from among Ge, La and Ru, were exchanged in a supercell of 50 atoms that repeats every 9.6 Å, and all atoms were relaxed in the fixed cell."], "values": {"energy_to_exchange_two_nearby_atoms_eV": 3.48}, "structure": {"cell": {"a": 4.309, "c": 10.135}, "sites": [["La", "2a", 0, 0, 0], ["Ru", "4d", 0, 0.5, 0.25], ["Ge", "4e", 0, 0, 0.3625]], "relaxed_in": "r²SCAN", "starting_structure": "a calculated one from the Materials Project"}, "ground_state": {"method": "r²SCAN", "program": "dft", "energy_above_hull_meV_per_atom": 0, "magnetic_order": "none"}, "notes_on_the_results": {"notes": ["The cheapest pair that stays exchanged is Ge–Ru (2.44 Å), whose exchange takes 3.48 eV.", "The mean distance to the atoms that were nearest to each site goes from 2.44 to 2.49 Å with Ru on Ge's site (1 Ge and 3 Ru) and from 2.44 to 2.55 Å with Ge on Ru's site (1 Ru and 3 Ge, which end at 2.47 to 2.64 Å).", "The exchanged atoms' moments: Ru +0.3 μB, against +0.0 on its own site. Each is counted in a sphere whose size follows the atom's shortest bond, so part of a change can come from that. It has a moment of 0.80 μB.", "A learned potential (PET-OMat) gave DFT its first guesses, and found no other low minimum by pushing the atoms around this pair, leaving aside any in which it goes back. Also relaxed: La–Ru (5.44 Å) from a pushed guess, 2.52 eV higher; La–Ru (5.44 Å) from its first guess, 2.57 eV higher. La–Ru (3.33 Å) doesn't count, since on relaxing one of the two atoms goes back to its own site. Further pairs were relaxed only with that potential, which puts Ge–La (3.35 Å) and Ge–La (3.67 Å) higher, though it can misrank them."]}, "run_times": {"this_property": ["The learned potential PET-OMat, relaxations of a supercell with an antisite pair, 2 runs (50 atoms): 32 s (1 defect position) and 34 s (4 defect positions) on 16 vCPUs.", "r²SCAN relaxation in a fixed cell, 7 runs (50 atoms, 18 k-points): from 51 s (4 steps) to 3.4 min (19 steps) on 16 vCPUs (AMD EPYC), summing to 11 min.", "r²SCAN single point, 11 runs: from 24 s (5 atoms, 1,750 k-points) to 10 min (50 atoms, 175 k-points, spin-polarised) on 16 vCPUs (AMD EPYC), summing to 29 min.", "r²SCAN single point (5 atoms, 180 k-points): 9 s on 4 vCPUs (AMD EPYC).", "Together these used 11 vCPU-hours.", "Its runs, timed or not, include those on the perfect crystal."]}}